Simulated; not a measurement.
{"title": "The residual resistivity of amorphous Ru2Si", "composition, at.%": {"Ru": 66.7, "Si": 33.3}, "the perfect crystal": "Ru2Si (space group Pnma), Pnma (62)", "series": ["The residual resistivity of amorphous Ru–Si", "The residual resistivity of Ru2Si (space group Pnma) as it loses its order", "The residual resistivity of amorphous silicides"], "method": "The Kubo–Greenwood formula, summed by our own script on the levels and velocities of plane-wave PAW DFT in VASP 6.6.1, in r²SCAN, PBEsol and LDA, all on structures that PBEsol relaxed at 400 eV on 2×2×2 k-points. Each method has one self-consistent run on each cell, on 8 other inequivalent k-points, at 400 eV, with a Gaussian smearing of 0.1 eV and the PBE PAW datasets Si and Ru. The runs have no spin, and no moments were tried. A periodic cell conducts perfectly by itself, so each one's conductivity, as a mean over directions, was summed with an added scattering rate η of 0.1 to 0.5 eV (a Lorentzian's half width), and fitted to 1/(ρ + aη) + cη. The result is the cells' mean ρ, and the extrapolation is our own. The atoms are at rest, so it leaves out phonons, as well as grain boundaries, surfaces, spin–orbit coupling and localisation beyond the cell.", "structures found by": "Three glasses of 141 atoms in a cube were quenched on the learned potential PET-MAD-XS, which has no spin, with every mass set to 40 u. Each random packing was held at 4200 K for 4 ps, cooled to 1260 K at a fixed volume, in 20 ps, and then further at zero pressure. The learned potential PET-MAD relaxed its atoms, and PBEsol then relaxed those and its volume. That is a far faster quench than any real one, and a deposited film may be less dense, differently ordered, partly crystalline or of several phases.", "our tests": "We haven't tested the size of the glass's cell, or the speed of its quench.", "lab check": "This method missed its lab check on glasses. r²SCAN (or PBEsol, for one with moments) was off by a factor of 1.5 on average, where our limit for passing is 1.35, against the measured resistivities of 14 amorphous alloys of transition metals with Si, Al or N. It was too low for 12 of them, and sevenfold too low for the richest in Si. It also put two of Ti with Si in the wrong order, among three pairs that differ only in composition. All were of two elements, only one had N, and none had Cu, Ru, Rh, Ir, B, C, O or two transition metals.", "results": {"r²SCAN": {"the residual resistivity, in µΩ·cm": 181, "the same from each cell alone, µΩ·cm": [163, 202, 176], "the same from η of 0.2 to 0.6 eV, µΩ·cm": 176, "states at the Fermi level, per eV and atom": 0.72, "the perfect crystal's states there": 0.72, "energy over the perfect crystal, eV per atom": 0.165}, "PBEsol": {"the residual resistivity, in µΩ·cm": 170, "the same from each cell alone, µΩ·cm": [155, 190, 165], "the same from η of 0.2 to 0.6 eV, µΩ·cm": 166, "states at the Fermi level, per eV and atom": 0.78, "the perfect crystal's states there": 0.76, "energy over the perfect crystal, eV per atom": 0.176}, "LDA": {"the residual resistivity, in µΩ·cm": 168, "the same from each cell alone, µΩ·cm": [154, 188, 163], "the same from η of 0.2 to 0.6 eV, µΩ·cm": 164, "states at the Fermi level, per eV and atom": 0.78, "the perfect crystal's states there": 0.76, "energy over the perfect crystal, eV per atom": 0.177}}, "the methods' range, as % of their mean": 8, "the relaxed cells, in PBEsol": {"density, g/cm³": 9.57, "the perfect crystal's density, g/cm³": 9.91, "swelling over the perfect crystal with as many atoms, % by volume (unsure by 0.5 points or more)": 3.6, "shortest and typical distance from an atom of the first element to the nearest of the second, Å": {"Si–Si": [2.38, 2.74], "Si–Ru": [2.25, 2.35], "Ru–Ru": [2.39, 2.61]}}, "the first cell": {"vectors, Å": [[12.339, 0.0, 0.0], [0.0, 12.339, 0.0], [0.0, 0.0, 12.339]], "atoms, Å": [["Si", 11.94, 7.69, 0.87], ["Si", 7.59, 5.35, 0.78], ["Si", 11.57, 2.31, 9.23], ["Si", 11.06, 5.28, 11.65], ["Si", 5.96, 6.69, 3.84], ["Si", 0.58, 8.91, 7.33], ["Si", 11.3, 1.51, 0.45], ["Si", 8.93, 8.64, 11.67], ["Si", 0.06, 5.9, 5.11], ["Si", 8.93, 8.22, 2.74], ["Si", 5.0, 6.29, 0.12], ["Si", 8.95, 6.84, 9.51], ["Si", 5.78, 10.96, 1.26], ["Si", 6.75, 0.7, 11.44], ["Si", 1.96, 2.75, 2.06], ["Si", 11.35, 12.28, 8.12], ["Si", 0.24, 9.41, 11.49], ["Si", 1.22, 11.46, 3.28], ["Si", 0.82, 11.55, 10.36], ["Si", 0.01, 9.05, 3.53], ["Si", 2.59, 2.66, 9.79], ["Si", 2.74, 8.94, 1.24], ["Si", 5.22, 3.83, 9.11], ["Si", 8.84, 3.56, 7.99], ["Si", 6.59, 9.48, 10.3], ["Si", 8.16, 3.39, 3.14], ["Si", 8.21, 2.79, 10.7], ["Si", 4.78, 3.3, 0.59], ["Si", 5.65, 8.26, 6.62], ["Si", 3.19, 5.78, 3.55], ["Si", 6.86, 1.66, 4.94], ["Si", 12.21, 2.95, 5.05], ["Si", 9.79, 11.45, 10.3], ["Si", 2.08, 6.24, 9.81], ["Si", 7.33, 5.86, 6.38], ["Si", 12.07, 5.31, 1.9], ["Si", 3.81, 1.1, 3.05], ["Si", 4.29, 3.78, 6.08], ["Si", 9.44, 6.66, 4.94], ["Si", 3.07, 10.16, 8.98], ["Si", 5.25, 0.26, 9.02], ["Si", 8.81, 11.79, 7.45], ["Si", 7.5, 10.69, 4.9], ["Si", 0.52, 3.99, 7.48], ["Si", 1.48, 0.34, 6.07], ["Si", 9.73, 11.62, 1.66], ["Si", 2.98, 0.02, 12.17], ["Ru", 10.69, 5.52, 6.64], ["Ru", 0.24, 10.6, 5.39], ["Ru", 0.93, 6.01, 12.03], ["Ru", 0.79, 6.31, 7.71], ["Ru", 10.09, 10.07, 4.24], ["Ru", 4.17, 7.36, 2.24], ["Ru", 4.85, 2.02, 10.72], ["Ru", 5.19, 10.37, 5.61], ["Ru", 3.03, 7.36, 11.9], ["Ru", 6.93, 2.01, 8.88], ["Ru", 8.33, 5.75, 3.13], ["Ru", 3.41, 11.18, 1.88], ["Ru", 11.48, 10.1, 9.41], ["Ru", 7.58, 9.79, 7.07], ["Ru", 4.05, 7.63, 5.05], ["Ru", 9.46, 1.26, 9.09], ["Ru", 11.23, 8.07, 5.62], ["Ru", 7.5, 8.28, 4.72], ["Ru", 10.77, 4.63, 3.88], ["Ru", 1.2, 4.46, 3.64], ["Ru", 10.28, 9.91, 7.01], ["Ru", 5.32, 9.4, 3.15], ["Ru", 8.74, 4.09, 5.52], ["Ru", 10.86, 2.71, 7.04], ["Ru", 5.33, 10.24, 8.24], ["Ru", 2.86, 4.81, 1.3], ["Ru", 6.93, 7.21, 11.34], ["Ru", 4.33, 8.53, 10.08], ["Ru", 7.35, 2.77, 0.65], ["Ru", 6.24, 4.48, 4.58], ["Ru", 0.47, 3.62, 0.3], ["Ru", 4.1, 2.11, 7.95], ["Ru", 11.3, 0.12, 3.35], ["Ru", 10.56, 3.0, 11.12], ["Ru", 9.08, 0.75, 11.9], ["Ru", 1.47, 8.47, 9.6], ["Ru", 9.39, 6.84, 0.77], ["Ru", 5.0, 0.92, 0.91], ["Ru", 7.74, 10.64, 12.1], ["Ru", 8.55, 1.57, 6.49], ["Ru", 9.92, 4.22, 1.3], ["Ru", 6.1, 4.56, 11.3], ["Ru", 3.31, 4.63, 11.08], ["Ru", 11.03, 7.67, 10.94], ["Ru", 7.26, 5.16, 8.86], ["Ru", 6.69, 7.75, 8.62], ["Ru", 1.45, 7.79, 5.33], ["Ru", 1.35, 7.19, 2.39], ["Ru", 3.1, 7.44, 7.59], ["Ru", 4.78, 6.21, 9.57], ["Ru", 10.28, 9.43, 1.11], ["Ru", 3.15, 11.64, 4.6], ["Ru", 1.11, 1.54, 8.15], ["Ru", 6.81, 7.68, 1.77], ["Ru", 2.88, 0.17, 9.76], ["Ru", 6.42, 12.31, 6.92], ["Ru", 10.64, 5.02, 9.07], ["Ru", 3.74, 11.99, 7.08], ["Ru", 10.61, 12.34, 5.81], ["Ru", 11.51, 11.54, 12.09], ["Ru", 7.46, 0.35, 1.62], ["Ru", 5.79, 12.01, 3.57], ["Ru", 8.85, 7.57, 7.13], ["Ru", 2.62, 10.09, 11.47], ["Ru", 8.95, 9.22, 9.28], ["Ru", 1.51, 1.46, 3.92], ["Ru", 5.09, 11.32, 11.07], ["Ru", 2.99, 4.62, 8.26], ["Ru", 5.08, 5.89, 7.02], ["Ru", 3.7, 3.47, 3.77], ["Ru", 2.84, 9.7, 6.38], ["Ru", 1.24, 11.16, 7.94], ["Ru", 8.61, 0.15, 3.96], ["Ru", 2.66, 9.28, 3.65], ["Ru", 10.05, 2.13, 4.49], ["Ru", 4.59, 1.44, 5.38], ["Ru", 1.02, 0.49, 1.29], ["Ru", 2.1, 2.86, 6.05], ["Ru", 5.67, 4.94, 2.02], ["Ru", 11.86, 2.58, 2.55], ["Ru", 0.63, 1.5, 10.98], ["Ru", 11.08, 7.68, 8.28], ["Ru", 5.99, 2.35, 2.9], ["Ru", 6.44, 3.41, 6.9], ["Ru", 0.71, 4.17, 10.0], ["Ru", 8.75, 5.07, 11.08], ["Ru", 2.58, 5.54, 5.84], ["Ru", 9.49, 1.76, 2.02], ["Ru", 7.47, 11.67, 9.48], ["Ru", 5.15, 8.97, 0.2], ["Ru", 10.95, 7.19, 3.01], ["Ru", 7.79, 10.21, 2.53], ["Ru", 0.69, 10.06, 1.45], ["Ru", 2.71, 2.34, 12.26]]}, "run_times": ["melting and quenching, on the learned potential PET-MAD-XS, 3 runs (141 atoms): 527 to 1,262 s each on 4 vCPUs (AMD EPYC, Intel Xeon).", "relaxations with the learned potential PET-MAD, and not DFT, 4 runs (141 to 192 atoms): 27 to 39 s each on 4 vCPUs (AMD EPYC, Intel Xeon).", "PBEsol relaxation, in VASP, 7 runs (141 to 192 atoms): 198 to 2,055 s each on 32 vCPUs (AMD EPYC, Intel Xeon).", "r²SCAN single point with optical matrix elements, in VASP, 6 runs (141 to 192 atoms): 803 to 2,331 s each on 32 vCPUs (AMD EPYC).", "PBEsol single point with optical matrix elements, in VASP, 6 runs (141 to 192 atoms): 658 to 1,647 s each on 32 vCPUs (AMD EPYC, Intel Xeon).", "LDA single point with optical matrix elements, in VASP, 6 runs (141 to 192 atoms): 705 to 1,390 s each on 32 vCPUs (AMD EPYC, Intel Xeon)."]}